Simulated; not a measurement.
{"formula": "HoBi2O4Cl", "space_group": "P4/mmm", "property": "phonon spectrum", "method": {"name": "harmonic phonons by finite displacements in r²SCAN", "program": "Our DFT code for the forces and phonopy 4.13 for the interpolation, with our own scripts for the force constants and sums", "known_error": "In our tests of r²SCAN on insulators without moments, the highest optical frequency at Γ, without any longitudinal shift, was typically 1.3% from the measured one (91 crystals) and the entropy at 298 K 1.2% (62), with nine in ten within about 6 and 4%, but one soft polar mode was 30% too low."}, "notes": ["The force constants are from frozen waves at 7 distinct wavevectors, on a superlattice that is at least 10 Å across.", "The LO–TO splitting is from Born charges and ε∞ found by perturbation theory in our DFT code with r²SCAN.", "The sums over the modes are given whether or not the crystal survives to each temperature, and leave out anharmonicity and thermal expansion.", "The sums also lack the part of the 4f electrons that are held in the core.", "An instability between the calculated wavevectors could be missed, as could a weak one to a uniform strain.", "The Debye temperature is that of a Debye spectrum with the same mean frequency, and can lie far from the usual one, which rests on the sound waves.", "The dispersion's lines are in the reciprocal axes of the conventional cell, and run from Γ up to the wave that doubles the primitive cell. A point with * is interpolated, which is least sure for the lowest branches, and can make a real mode imaginary. At ζ = 0 the longitudinal modes have their shift for that direction.", "The vibrations are calculated without spin–orbit coupling, which can shift them with such heavy atoms.", "Our tests of these vibrations against measurement had no crystal with a partly filled 4f shell in the core.", "The remaining notes are on the crystal's structure and ground state.", "Ho is calculated as trivalent, with its 4f electrons held in the core, so their moment and levels are left out. Its PAW file is pslibrary's, regenerated with an added f projector that was set by agreement with VASP.", "The gap in r²SCAN is typically 20 to 30% too narrow, by our tests.", "With spin–orbit coupling a gap in r²SCAN is usually too narrow, so it needn't be nearer the real one than the gap without.", "The ground state's values with spin–orbit coupling are our DFT code's without it, plus the changes that VASP finds in r²SCAN, since our DFT code can't add it with our PAW files that hold 4f electrons in the core."], "caution": "The crystal's structure or ground state is in some doubt; see the notes after the results.", "structure": {"cell": {"a": 3.848, "c": 8.965}, "sites": [["Ho", "1a", 0, 0, 0], ["Bi", "2h", 0.5, 0.5, 0.2766], ["O", "4i", 0, 0.5, 0.1523], ["Cl", "1b", 0, 0, 0.5]], "relaxed_in": "r²SCAN", "starting_structure": "a measured one from the Crystallography Open Database"}, "values": {"has_imaginary_modes": false, "highest_frequency_cm-1": 596, "optical_frequencies_at_gamma_cm-1": [58, 58, 96, 96, 107, 108, 108, 127, 199, 277, 277, 284, 284, 316, 431, 443, 474, 474, 476, 476, 556], "frequencies_at_zone_boundary_cm-1": {"Z": [21, 21, 43, 55, 55, 96, 96, 107, 107, 110, 171, 197, 277, 277, 285, 285, 316, 443, 474, 474, 476, 476, 536, 555], "X": [70, 72, 75, 94, 101, 102, 108, 111, 130, 149, 168, 170, 255, 377, 384, 396, 402, 412, 415, 435, 459, 498, 508, 530], "R": [70, 71, 82, 89, 103, 103, 106, 110, 129, 140, 170, 173, 256, 378, 385, 398, 403, 412, 415, 434, 458, 503, 507, 526], "M": [99, 99, 111, 115, 117, 131, 131, 131, 137, 137, 183, 183, 185, 224, 266, 273, 296, 296, 398, 398, 477, 551, 565, 596], "A": [100, 100, 113, 116, 122, 123, 128, 128, 138, 138, 182, 182, 185, 224, 266, 273, 297, 297, 398, 398, 479, 550, 575, 589]}, "dispersion_cm-1": {"(ζ, 0, 0)": {"ζ = 0": [0, 0, 0, 58, 58, 96, 107, 108, 108, 122, 127, 199, 277, 284, 284, 316, 424, 431, 443, 474, 476, 476, 555, 556], "ζ = 1/8*": [18, 32, 49, 62, 72, 97, 106, 108, 112, 125, 133, 188, 288, 292, 295, 321, 425, 426, 437, 472, 473, 481, 547, 556], "ζ = 1/4*": [42, 57, 68, 84, 94, 100, 105, 107, 117, 132, 150, 173, 281, 317, 325, 347, 415, 427, 433, 462, 464, 490, 534, 548], "ζ = 3/8*": [64, 69, 70, 94, 102, 103, 107, 108, 127, 142, 165, 168, 263, 355, 366, 371, 405, 418, 441, 448, 448, 496, 518, 536], "ζ = 1/2": [70, 72, 75, 94, 101, 102, 108, 111, 130, 149, 168, 170, 255, 377, 384, 396, 402, 412, 415, 435, 459, 498, 508, 530]}, "(ζ, ζ, 0)": {"ζ = 0": [0, 0, 0, 58, 58, 96, 107, 108, 108, 122, 127, 199, 277, 284, 284, 316, 424, 431, 443, 474, 476, 476, 555, 556], "ζ = 1/8*": [27, 34, 71, 74, 76, 102, 104, 106, 122, 128, 134, 183, 266, 270, 313, 335, 423, 430, 437, 461, 466, 493, 543, 561], "ζ = 1/4*": [62, 65, 91, 99, 100, 108, 110, 113, 132, 151, 155, 165, 237, 261, 290, 344, 388, 409, 441, 443, 448, 531, 532, 572], "ζ = 3/8*": [90, 94, 99, 104, 113, 124, 124, 124, 131, 150, 174, 176, 220, 243, 263, 313, 315, 330, 412, 419, 468, 544, 559, 588], "ζ = 1/2": [99, 99, 111, 115, 117, 131, 131, 131, 137, 137, 183, 183, 185, 224, 266, 273, 296, 296, 398, 398, 477, 551, 565, 596]}, "(0, 0, ζ)": {"ζ = 0": [0, 0, 0, 58, 58, 96, 96, 108, 108, 127, 162, 199, 277, 277, 284, 284, 316, 443, 474, 474, 476, 476, 535, 556], "ζ = 1/8*": [8, 8, 15, 58, 58, 96, 96, 108, 108, 124, 163, 199, 277, 277, 285, 285, 316, 443, 474, 474, 476, 476, 535, 556], "ζ = 1/4*": [15, 15, 29, 57, 57, 96, 96, 108, 108, 118, 167, 198, 277, 277, 285, 285, 316, 443, 474, 474, 476, 476, 535, 556], "ζ = 3/8*": [19, 19, 39, 56, 56, 96, 96, 107, 107, 112, 170, 197, 277, 277, 285, 285, 316, 443, 474, 474, 476, 476, 536, 555], "ζ = 1/2": [21, 21, 43, 55, 55, 96, 96, 107, 107, 110, 171, 197, 277, 277, 285, 285, 316, 443, 474, 474, 476, 476, 536, 555]}}, "density_of_states": {"bin_width_cm-1": 40, "percent_of_modes": [1, 8, 23, 11, 7, 1, 6, 6, 5, 4, 9, 8, 2, 8, 2]}, "mean_frequency_cm-1": 261, "mean_frequency_by_element_cm-1": {"Ho": 128, "Bi": 117, "O": 401, "Cl": 118}, "debye_temperature_of_the_mean_frequency_K": 500, "widest_gap_cm-1": 0, "zero_point_energy_meV_per_atom": 48.5, "vibrational_free_energy_meV_per_atom": {"50 K": 48, "100 K": 45, "200 K": 30, "298 K": 6, "600 K": -107, "1000 K": -314}, "vibrational_entropy_J_per_K_mol_atoms": {"50 K": 3.0, "100 K": 9.1, "200 K": 19.4, "298 K": 27.3, "600 K": 43.3, "1000 K": 55.7}, "isochoric_heat_capacity_J_per_K_mol_atoms": {"50 K": 5.9, "100 K": 11.7, "200 K": 18.2, "298 K": 21.2, "600 K": 23.9, "1000 K": 24.5}, "isochoric_specific_heat_at_298_K_J_per_g_K": 0.249, "mean_on_site_force_constant_N_per_m": {"Ho": 192, "Bi": 226, "O": 163, "Cl": 31}, "rms_displacement_along_one_axis_at_298_K_Å": {"Ho": 0.075, "Bi": 0.074, "O": 0.084, "Cl": 0.13}, "rms_displacement_along_one_axis_at_0_K_Å": {"Ho": 0.031, "Bi": 0.03, "O": 0.055, "Cl": 0.065}, "rms_displacement_by_axis_at_298_K_Å": {"Ho": {"c": 0.087, "perpendicular to c": 0.069}, "Bi": {"c": 0.076, "perpendicular to c": 0.073}, "O": {"c": 0.094, "perpendicular to c": 0.078}, "Cl": {"c": 0.136, "perpendicular to c": 0.127}}}, "ground_state": {"method": "r²SCAN", "program": "our DFT code", "energy_above_hull_meV_per_atom": 0, "magnetic_order_without_4f_moments": "none"}, "notes_on_the_results": {"notes": ["The optical frequencies at Γ are without the shift of the longitudinal modes, which takes none above the highest.", "The zone's boundary is listed only where a wave doubles the cell. The softest mode there has 67% of its kinetic energy on Bi and 24% on Ho, and moves the atoms mostly perpendicular to c.", "The spectrum has no gap wider than 6 cm⁻¹.", "The remaining notes are on the crystal's structure and ground state.", "The ground state's band edges weren't searched for again with spin–orbit coupling, so its gap with that may be too wide."]}, "run_times": {"this_property": ["Our DFT code, r²SCAN single point, 9 runs (8 atoms, 256 k-points): 12 to 33 s each on 4 vCPUs (AMD EPYC), summing to 4.0 min.", "Our DFT code, r²SCAN single point, 24 runs: from 15 s (16 atoms, 128 k-points) to 48 s (32 atoms, 64 k-points) on 16 vCPUs (AMD EPYC), summing to 11 min.", "Our DFT code, r²SCAN DFPT permittivity and Born charges with their ground state (8 atoms, 100 k-points, 400-point k-mesh for the field's response in a reduced basis, 1,176-point k-mesh for the sum of the electric susceptibility): 1.9 min on 4 vCPUs (AMD EPYC).", "phonopy, phonon spectrum and thermal properties from given force constants (8 atoms): 2 s on 4 vCPUs (AMD EPYC).", "phonopy, phonon density of states from given force constants (8 atoms): 2 s on 4 vCPUs (AMD EPYC).", "phonopy, phonon dispersion from given force constants (8 atoms): 2 s on 4 vCPUs (AMD EPYC).", "Together these used 3.3 vCPU-hours."]}}